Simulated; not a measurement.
{"formula": "CsRb2Ag2Cl7", "space_group": "I4/mmm", "property": "relaxed structure and formation energy", "method": {"name": "r²SCAN+rVV10", "program": "dft"}, "notes": ["A learned potential took the relaxation's first steps, and DFT finished it. No distortion of lower symmetry was looked for, except any that an order of spins or orbitals brings, so the crystal may be unstable against one.", "The hull is built from a list of measured and predicted phases of these elements, in the same method. Most of those were relaxed by a learned potential and then loosely by DFT, which in a few left the potential's cell as it was.", "In our tests the cohesive energies of 22 transition metals missed by 0.4 eV per atom on average, and a compound carries its elements' errors in proportion.", "The states at the Fermi level are averaged over about 0.1 eV.", "A label such as Cl1 counts that element's sites, in the structure's order.", "The formation energy is relative to bcc Cs, bcc Rb, fcc Ag and Cl₂ molecules.", "Our list of phases has no other structure of this formula, so none was compared."], "caution": "Some of these results are doubtful; see the notes after them.", "structure": {"cell": {"a": 5.092, "c": 26.024}, "sites": [["Cs", "2a", 0, 0, 0], ["Rb", "4e", 0, 0, 0.1808], ["Ag", "4e", 0, 0, 0.4026], ["Cl", "2b", 0, 0, 0.5], ["Cl", "4e", 0, 0, 0.3048], ["Cl", "8g", 0, 0.5, 0.0957]], "relaxed_in": "r²SCAN+rVV10", "before_relaxation": {"source": "a calculated one from the Alexandria database", "space_group": "I4/mmm", "cell": {"a": 5.211, "c": 26.561}, "sites": [["Cs", "2a", 0, 0, 0], ["Rb", "4e", 0, 0, 0.1809], ["Ag", "4e", 0, 0, 0.4026], ["Cl", "2b", 0, 0, 0.5], ["Cl", "4e", 0, 0, 0.3057], ["Cl", "8g", 0, 0.5, 0.0961]]}}, "values": {"formation_energy_eV_per_atom": -1.533, "energy_above_hull_meV_per_atom": 5, "cohesive_energy_eV_per_atom": 3.03, "band_gap_eV": 0.0, "states_at_fermi_level_per_eV_per_atom": 0.18, "unenhanced_sommerfeld_coefficient_mJ_per_K2_per_mol_of_atoms": 0.43, "density_g_per_cm3": 3.78, "volume_Å3_per_atom": 28.11, "magnetic_order": "none", "dimensions_of_bonding": 3, "is_polar": false, "nearest_neighbours_Å": {"Ag–Cl": 2.54, "Rb–Cl": 3.23, "Cs–Cl": 3.56}, "neighbours": {"Cs": "12 Cl (8 at 3.56 and 4 at 3.60 Å) [CsCl₁₂ cuboctahedron]", "Rb": "9 Cl (1 at 3.23, 4 at 3.37 and 4 at 3.62 Å)", "Ag": "6 Cl (2 at 2.54 and 4 at 2.55 Å) [AgCl₆ octahedron]", "Cl1": "2 Ag at 2.54 Å (180° apart) and 4 Cs at 3.60 Å", "Cl2": "1 Ag at 2.54 Å and 5 Rb (1 at 3.23 and 4 at 3.62 Å)", "Cl3": "2 Ag at 2.55 Å (178° apart), 2 Rb at 3.37 Å and 2 Cs at 3.56 Å"}, "lowest_mixture_of_other_formulas": [{"formula": "CsAgCl3", "space_group": "I4/mmm", "share_of_atoms": 0.417, "formation_energy_eV_per_atom": -1.413, "structure_is_from": "the Materials Project"}, {"formula": "RbAgCl3", "space_group": "Pm-3m", "share_of_atoms": 0.417, "formation_energy_eV_per_atom": -1.366, "structure_is_from": "the Materials Project"}, {"formula": "RbCl", "space_group": "Pm-3m", "share_of_atoms": 0.167, "formation_energy_eV_per_atom": -2.282, "structure_is_from": "the Materials Project"}], "energy_above_that_mixture_meV_per_atom": 5}, "notes_on_the_results": {"notes": ["Through its 6 Cl, Ag shares corners with 5 Ag (Ag–Cl–Ag 178 to 180°). That count leaves out Cs and Rb.", "The RbCl in the mixture lies 5 meV per atom below its usual form, which is in space group Fm-3m (COD 9009736).", "No lower state came from starting with parallel or opposed spins.", "By the formula's charges, there are holes on its Ag or its anions, which r²SCAN+rVV10 may spread too far. So the real crystal may have moments or a gap, as most other salts with such holes do in our calculations."], "on_the_method": {"known_error": "On compounds with a large volume per atom in our tests, it missed measured formation enthalpies by 0.06 eV per atom and volumes by 1.7% on average. Its competing phases and elements may have used any of our builds. Put on one zero, their energies agreed within 0.13 meV per atom in nine of ten, but about one magnetic run in fifty ended in another state."}}, "run_times": {"relaxation_and_ground_state": ["The learned potential PET-MAD, first guess at the structure, which DFT may not use (12 atoms): 18 s on 4 vCPUs (Intel Xeon).", "r²SCAN+rVV10 single point, 9 runs (12 atoms): from 10 s (72 k-points, light settings) to 39 s (64 k-points, spin-polarised, light settings) on 4 vCPUs (Intel Xeon), summing to 3.2 min.", "r²SCAN+rVV10 single point, 8 runs (24 atoms, spin-polarised, light settings): from 12 s (32 k-points) to 27 s (36 k-points) on 16 vCPUs (Intel Xeon), summing to 2.3 min.", "r²SCAN+rVV10 relaxation (12 atoms, 100 k-points, 5 steps): 11 s on 16 vCPUs (Intel Xeon).", "r²SCAN+rVV10 single point with band energies (12 atoms, 128 k-points, bands at 91 k-points): 28 s on 16 vCPUs (Intel Xeon).", "Together these used 61 vCPU-minutes."]}}